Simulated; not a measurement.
{"material": "amorphous SiO₂/largely crystalline HfO₂ with an oxide layer of 75% B and 25% La", "family": "dipole layers between amorphous silica and largely crystalline hafnia", "design": {"dopant": "B", "codopant": "La", "share": 25}, "added_cations_1e14_per_cm2": {"B": 5.44, "La": 1.81}, "method": "Learned potentials made this structure. NEP89 quenched the two films, and PET-MAD relaxed them, and then, with every mass set to 25 u, melted the middle of the stack at 5000 K, held it at 3200 K for 4.5 ps, cooled it to 1400 K in 9 ps and then to 100 K, and relaxed it. r²SCAN at 500 eV (PAW, Γ point, dipole correction) then relaxed it for up to 12 steps, towards 0.12 eV/Å. Atoms tagged 0 stayed where the potentials put them, and those tagged 2 moved as one body. The undoped stacks' and crystalline oxides' values were calculated beforehand in the DFT code, with the same PAW files. A threshold shift is the vacuum step of a blank, which is the same stack with a layer of HfO₂, less this stack's.", "check_against_measurements": "This method missed its check: for six elements, differences between mean shifts were 0.32 V off, where 0.25 was allowed and predicting no change gives 0.44. That supports a large change's direction, and not its size. The other quantities are unchecked.", "limits": "There is no silicon channel, gate metal or fixed charge, and the layer was put at the interface by hand. The potentials have no explicit long-range electrostatics. PET-MAD's energies favour large dipoles more than r²SCAN's do, so it probably exaggerates differences between layers. The slab's free faces can set its gap. The melt's height is fixed by an assumed volume for each oxide, which the added thickness mostly repeats.", "note": "This is one small glass. Its step scatters from glass to glass by 0.6 to 1.2 V, depending on the layer, so only the mean of many is a prediction. A state's shares are as the DFT code divides it among the atoms, and another division would give other shares.", "zero_of_the_shifts": "The blank only adds HfO₂ to HfO₂, which should shift nothing, yet its vacuum step lies 0.26 ± 0.05 V from that of the stack with no layer, for an unknown cause. So the zero of these shifts is unsure by about that much, and those from the blank were mostly more negative than the measured ones.", "threshold_shift_of_all_cells_V": {"mean": -0.348, "standard_error": 0.078, "cells": 126, "mean_from_the_stack_with_no_layer": -0.085}, "r2SCAN": {"vacuum_step_hafnia_less_silica_eV": -0.866, "slab_gap_eV": 4.356, "highest_filled_state_shares": {"Si": 0.0, "O": 0.92, "Hf": 0.07, "B": 0.0, "La": 0.0}, "lowest_empty_state_shares": {"Si": 0.0, "O": 0.4, "Hf": 0.6, "B": 0.0, "La": 0.0}, "threshold_shift_V": -0.739, "largest_force_left_eV_per_angstrom": 0.24, "dopants": {"B": {"effective_coordination_number": 2.93, "oxygen_bond_angstrom": 1.37, "share_of_its_oxygens_on_Si": 0.27, "share_of_its_oxygens_on_Hf": 0.4}, "La": {"effective_coordination_number": 4.99, "oxygen_bond_angstrom": 2.393, "share_of_its_oxygens_on_Si": 0.08, "share_of_its_oxygens_on_Hf": 0.67}}, "Si_O_Si_bridges": 46, "oxygens_on_one_Si": 4, "O_O_bonds": 0}, "structure_from_the_learned_potentials": {"cell_angstrom": [10.5, 10.5, 29.0], "elements": "Si Si O O Si O O Si O Si Si Si O O O O Si Si O O O O Si O O O O O Si O Si O O O O O Si O Si O Si O O O O O O O O O Si O Si Si Si Si O Si O O O O O Si Si O O O O O O Si O Hf O Hf O O O O O O O O O Hf O Hf Hf O O O O O O Hf Hf O Hf Hf O O O O O O Hf Hf O Hf Hf Hf O O Hf O Hf O O Hf O Hf O O Hf Hf O Hf O O O O O O Hf O O O O Hf O Hf O O O O B La B B O O O O O B O O O O La B O B", "tags": "01100001000110100010110101011010010101101011100000010111000111101101010122212111112121121221121211112112222111212221222222221211222111221122111111111111111111111111", "positions_angstrom": [[4.136, 7.156, 6.352], [7.227, 10.02, 11.96], [7.598, 2.833, 11.358], [8.192, 3.64, 8.671], [0.783, 10.255, 6.004], [3.46, 0.611, 9.037], [5.888, 6.121, 8.571], [4.144, 6.562, 11.668], [10.328, 5.417, 7.949], [1.398, 2.364, 6.498], [1.23, 7.497, 5.924], [6.31, 7.323, 13.475], [8.483, 9.636, 10.997], [1.045, 3.868, 6.074], [2.551, 2.938, 10.087], [9.166, 0.664, 8.87], [3.33, 0.616, 7.429], [4.938, 7.411, 8.968], [4.803, 6.856, 13.105], [4.761, 0.127, 6.89], [5.461, 2.022, 12.804], [9.473, 5.141, 13.407], [5.347, 4.935, 7.549], [3.423, 0.885, 11.533], [4.253, 4.158, 8.458], [6.681, 8.713, 12.709], [7.31, 9.97, 7.105], [1.145, 6.371, 10.009], [9.465, 8.377, 10.808], [4.71, 5.647, 6.233], [8.559, 3.558, 10.249], [0.608, 2.029, 7.879], [0.932, 1.259, 5.369], [1.052, 0.767, 10.144], [3.703, 7.352, 7.911], [3.968, 5.027, 11.079], [5.804, 9.42, 7.174], [5.058, 2.619, 10.36], [8.546, 5.817, 12.254], [8.168, 1.87, 6.724], [10.437, 1.572, 9.286], [9.794, 10.191, 6.601], [7.712, 0.754, 12.972], [6.026, 0.186, 11.068], [2.82, 7.462, 11.705], [0.265, 6.257, 5.48], [1.03, 7.616, 7.553], [5.348, 8.243, 6.106], [2.071, 10.156, 7.023], [5.714, 8.797, 8.677], [7.937, 3.423, 7.097], [9.971, 2.775, 10.254], [8.584, 0.428, 7.348], [2.57, 1.295, 10.218], [3.96, 3.772, 10.009], [1.302, 7.149, 11.44], [6.418, 3.913, 6.92], [10.377, 4.962, 6.387], [2.784, 7.264, 5.496], [4.958, 7.377, 10.551], [0.513, 8.566, 11.299], [8.65, 5.05, 10.837], [7.328, 3.135, 14.109], [0.256, 6.779, 8.718], [4.965, 1.368, 11.407], [7.104, 6.006, 12.916], [2.973, 2.084, 6.8], [9.54, 7.73, 9.305], [0.846, 8.879, 5.153], [8.981, 7.308, 11.903], [8.918, 4.305, 6.142], [7.069, 2.253, 12.769], [3.557, 0.291, 23.783], [10.177, 7.288, 22.319], [6.043, 2.039, 22.019], [8.632, 5.456, 19.678], [6.041, 5.538, 22.026], [4.732, 7.26, 20.23], [7.31, 10.433, 19.504], [4.894, 8.931, 18.303], [7.412, 3.734, 19.846], [7.852, 9.613, 15.368], [0.792, 9.037, 22.027], [4.723, 3.817, 20.161], [0.79, 5.539, 22.032], [0.633, 3.559, 18.264], [1.469, 1.859, 19.361], [2.264, 2.039, 23.411], [5.628, 0.362, 18.314], [8.806, 3.788, 23.788], [8.766, 2.044, 21.823], [10.185, 1.637, 15.156], [9.806, 0.315, 20.19], [3.519, 2.046, 21.827], [7.26, 5.512, 18.14], [10.177, 3.789, 22.316], [3.314, 2.288, 19.799], [2.467, 7.153, 19.041], [3.448, 1.282, 16.233], [8.476, 1.93, 19.67], [6.042, 9.038, 22.024], [9.932, 5.239, 18.144], [9.934, 3.689, 20.137], [3.518, 9.037, 21.83], [3.555, 3.788, 23.785], [8.764, 5.538, 21.831], [2.263, 5.537, 23.416], [3.379, 8.944, 19.675], [1.724, 4.96, 16.954], [8.758, 9.027, 19.677], [2.263, 9.037, 23.414], [0.771, 0.299, 18.329], [8.806, 0.291, 23.778], [8.804, 7.288, 23.789], [7.512, 9.037, 23.412], [9.977, 7.234, 20.056], [10.18, 0.289, 22.311], [6.364, 3.787, 23.837], [3.514, 5.538, 21.829], [7.514, 2.039, 23.408], [3.554, 7.288, 23.784], [4.93, 0.289, 22.313], [6.367, 0.29, 23.837], [1.114, 3.787, 23.843], [3.535, 5.591, 19.685], [7.512, 5.537, 23.414], [9.666, 1.96, 18.053], [6.101, 3.837, 18.257], [1.117, 0.29, 23.837], [1.114, 7.291, 23.847], [6.364, 7.289, 23.84], [0.673, 5.549, 14.968], [4.376, 0.368, 20.078], [9.887, 9.261, 17.975], [4.926, 3.788, 22.312], [8.766, 9.035, 21.829], [4.397, 2.136, 18.141], [2.579, 10.39, 17.475], [0.792, 2.04, 22.024], [4.927, 7.286, 22.313], [1.56, 9.568, 19.644], [6.078, 7.199, 18.434], [5.314, 0.484, 16.346], [1.377, 2.154, 16.786], [3.02, 5.141, 14.893], [4.772, 5.536, 18.12], [1.85, 5.154, 15.62], [8.108, 1.281, 15.866], [0.227, 5.609, 13.674], [0.981, 1.651, 15.479], [6.573, 7.566, 15.048], [7.217, 8.269, 17.202], [7.467, 7.388, 19.832], [0.934, 6.18, 12.674], [2.21, 4.13, 19.46], [6.402, 3.793, 14.992], [6.693, 3.586, 16.281], [5.323, 4.496, 14.531], [2.042, 1.114, 14.807], [3.896, 3.151, 15.796], [0.581, 7.174, 17.837], [4.072, 4.268, 15.1], [7.002, 1.93, 18.166], [7.237, 8.534, 15.845]]}, "structure_after_r2SCAN": {"cell_angstrom": [10.5, 10.5, 29.0], "elements": "Si Si O O Si O O Si O Si Si Si O O O O Si Si O O O O Si O O O O O Si O Si O O O O O Si O Si O Si O O O O O O O O O Si O Si Si Si Si O Si O O O O O Si Si O O O O O O Si O Hf O Hf O O O O O O O O O Hf O Hf Hf O O O O O O Hf Hf O Hf Hf O O O O O O Hf Hf O Hf Hf Hf O O Hf O Hf O O Hf O Hf O O Hf Hf O Hf O O O O O O Hf O O O O Hf O Hf O O O O B La B B O O O O O B O O O O La B O B", "tags": "01100001000110100010110101011010010101101011100000010111000111101101010122212111112121121221121211112112222111212221222222221211222111221122111111111111111111111111", "positions_angstrom": [[4.136, 7.156, 6.352], [7.117, 9.814, 11.953], [7.673, 2.574, 11.232], [8.192, 3.64, 8.671], [0.783, 10.255, 6.004], [3.46, 0.611, 9.037], [5.888, 6.121, 8.571], [4.116, 6.501, 11.663], [10.328, 5.417, 7.949], [1.398, 2.364, 6.498], [1.23, 7.497, 5.924], [6.261, 7.115, 13.525], [8.342, 9.466, 10.949], [1.045, 3.868, 6.074], [2.542, 2.907, 10.069], [9.166, 0.664, 8.87], [3.33, 0.616, 7.429], [4.938, 7.411, 8.968], [4.747, 6.695, 13.132], [4.761, 0.127, 6.89], [5.545, 1.93, 12.731], [9.46, 5.135, 13.497], [5.347, 4.935, 7.549], [3.397, 0.874, 11.546], [4.253, 4.158, 8.458], [6.617, 8.55, 12.81], [7.31, 9.97, 7.105], [1.139, 6.364, 10.009], [9.411, 8.277, 10.818], [4.71, 5.647, 6.233], [8.598, 3.468, 10.227], [0.608, 2.029, 7.879], [0.932, 1.259, 5.369], [1.057, 0.706, 10.124], [3.703, 7.352, 7.911], [3.956, 4.973, 11.061], [5.804, 9.42, 7.174], [5.047, 2.55, 10.332], [8.526, 5.717, 12.296], [8.168, 1.87, 6.724], [10.462, 1.539, 9.275], [9.794, 10.191, 6.601], [7.68, 0.53, 12.944], [5.919, 0.012, 11.083], [2.8, 7.414, 11.72], [0.265, 6.257, 5.48], [1.03, 7.616, 7.553], [5.348, 8.243, 6.106], [2.071, 10.156, 7.023], [5.714, 8.797, 8.677], [7.937, 3.423, 7.097], [10.046, 2.77, 10.219], [8.584, 0.428, 7.348], [2.559, 1.271, 10.22], [3.957, 3.725, 9.995], [1.277, 7.112, 11.461], [6.418, 3.913, 6.92], [10.377, 4.962, 6.387], [2.784, 7.264, 5.496], [4.927, 7.344, 10.555], [0.445, 8.507, 11.33], [8.658, 4.905, 10.918], [7.502, 2.975, 13.959], [0.256, 6.779, 8.718], [4.953, 1.29, 11.38], [7.045, 5.848, 12.861], [2.973, 2.084, 6.8], [9.514, 7.682, 9.299], [0.846, 8.879, 5.153], [8.941, 7.201, 11.907], [8.918, 4.305, 6.142], [7.158, 2.075, 12.673], [3.595, -0.74, 23.475], [10.215, 6.257, 22.012], [6.081, 1.008, 21.712], [8.695, 4.438, 19.401], [6.079, 4.507, 21.719], [4.765, 6.27, 19.91], [7.386, 9.465, 19.23], [5.078, 7.928, 17.975], [7.472, 2.705, 19.613], [8.119, 8.956, 15.576], [0.83, 8.006, 21.72], [4.758, 2.802, 19.866], [0.827, 4.508, 21.725], [0.68, 2.538, 17.998], [1.491, 0.881, 19.159], [2.302, 1.008, 23.104], [5.71, -0.621, 18.016], [8.843, 2.756, 23.48], [8.804, 1.013, 21.516], [10.347, 0.954, 14.836], [9.866, -0.732, 19.86], [3.557, 1.015, 21.52], [7.308, 4.511, 17.898], [10.214, 2.758, 22.009], [3.368, 1.255, 19.49], [2.551, 6.184, 18.618], [3.554, 0.332, 15.986], [8.528, 0.887, 19.388], [6.08, 8.007, 21.716], [9.957, 4.184, 17.828], [9.997, 2.678, 19.844], [3.555, 8.006, 21.523], [3.593, 2.757, 23.478], [8.801, 4.507, 21.524], [2.301, 4.506, 23.108], [3.452, 7.99, 19.292], [1.724, 3.872, 16.601], [8.78, 7.975, 19.297], [2.301, 8.006, 23.107], [0.888, -0.727, 18.149], [8.844, -0.74, 23.47], [8.842, 6.258, 23.482], [7.55, 8.006, 23.104], [10.003, 6.2, 19.711], [10.218, -0.742, 22.003], [6.402, 2.756, 23.53], [3.552, 4.507, 21.522], [7.552, 1.008, 23.1], [3.592, 6.257, 23.477], [4.968, -0.742, 22.006], [6.404, -0.74, 23.53], [1.152, 2.756, 23.536], [3.548, 4.619, 19.377], [7.55, 4.506, 23.107], [9.727, 0.957, 17.756], [6.125, 2.837, 18.096], [1.155, -0.741, 23.53], [1.152, 6.26, 23.54], [6.402, 6.258, 23.532], [0.847, 5.187, 14.882], [4.497, -0.615, 19.776], [10.092, 8.23, 17.704], [4.964, 2.757, 22.004], [8.804, 8.004, 21.522], [4.469, 1.219, 17.811], [2.869, 9.455, 17.489], [0.83, 1.009, 21.716], [4.965, 6.255, 22.006], [1.646, 8.579, 19.483], [6.149, 6.186, 18.234], [5.366, -0.493, 16.047], [1.494, 1.076, 16.589], [3.0, 4.226, 14.574], [4.826, 4.535, 17.861], [1.893, 4.332, 15.352], [8.265, 0.682, 15.641], [0.27, 5.467, 13.662], [1.077, 0.648, 15.262], [6.574, 7.159, 15.104], [7.576, 7.34, 17.24], [7.484, 6.339, 19.664], [0.923, 6.106, 12.669], [2.284, 3.123, 19.116], [6.467, 3.244, 14.91], [6.68, 2.668, 16.091], [5.348, 3.95, 14.58], [2.07, -0.098, 14.679], [3.94, 2.135, 15.226], [0.59, 6.124, 17.452], [4.092, 3.4, 14.83], [7.068, 0.954, 17.878], [7.456, 7.867, 15.958]]}, "run_times": ["melt and quench of 2 cells with the learned potential PET-MAD, 64 runs (164 atoms): 2,804 to 8,060 s each on 4 vCPUs (AMD EPYC, Intel Xeon).", "r²SCAN relaxation, 128 runs (164 atoms): 140 to 1,223 s each on 16 vCPUs (AMD EPYC, Intel Xeon).", "HSE06 single point, 4 runs (164 atoms): 433 to 554 s each on 16 vCPUs (AMD EPYC)."]}